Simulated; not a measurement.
{"material": "amorphous Al₃₈Hf₃₆La₂₆ oxide", "nominal_atomic_percent": {"Al": 14.18, "Hf": 13.43, "La": 9.7, "O": 62.69}, "how_its_cells_were_made": "The learned potential PET-MAD-S 1.6 cooled 6 melts of about 100 atoms (starting temperature 4300 to 4500 K) at 94 to 99 K/ps, with its pressure corrected to DFT's, to 45% of their starting temperature, and then to 300 K in a few ps. VASP, in r²SCAN+rVV10 without spin, then relaxed each glass's atoms and volume at 0 K. Springs kept the hot anions from pairing. So fast a quench leaves more disorder than a real glass has, and the composition may really crystallise or unmix.", "cell": "Number 6 of 6. One cell's values scatter about the glass's.", "atoms_in_the_cell": {"Al": 14, "Hf": 14, "La": 10, "O": 64}, "structure": {"method": "A learned potential's quench, last relaxed in r²SCAN+rVV10 by our DFT code.", "cubic_cell_side_angstrom": 11.164, "positions_angstrom": {"Al": [[3.37, 1.38, 4.87], [3.85, 4.27, 8.27], [5.0, 8.06, 2.67], [2.15, 8.2, 9.55], [4.87, 4.18, 5.88], [0.52, 1.52, 0.59], [7.05, 4.13, 11.11], [5.22, 10.97, 3.89], [9.75, 1.47, 9.08], [10.18, 3.73, 10.99], [3.09, 0.46, 2.1], [6.31, 8.52, 7.53], [1.21, 10.33, 0.18], [9.38, 9.25, 5.88]], "Hf": [[9.49, 3.71, 7.23], [2.27, 8.95, 3.23], [7.27, 6.44, 4.95], [1.47, 4.01, 2.19], [1.55, 4.36, 5.36], [10.35, 7.23, 3.73], [6.64, 5.82, 8.33], [3.35, 9.77, 6.63], [0.43, 6.88, 0.67], [0.73, 7.92, 6.52], [6.14, 2.19, 8.37], [7.84, 1.39, 4.62], [0.67, 5.19, 9.04], [8.01, 0.1, 7.52]], "La": [[8.87, 10.47, 1.9], [9.36, 8.57, 9.36], [3.73, 2.38, 10.92], [7.75, 7.01, 1.23], [0.11, 0.92, 4.96], [5.07, 3.65, 2.94], [9.35, 3.65, 3.0], [5.52, 9.83, 10.55], [1.63, 1.78, 8.14], [4.13, 6.34, 0.13]], "O": [[9.18, 8.34, 2.54], [6.37, 7.48, 3.55], [8.89, 7.66, 5.3], [2.76, 4.4, 3.73], [6.43, 0.28, 8.83], [1.97, 11.04, 7.02], [0.12, 6.82, 8.13], [4.91, 9.44, 7.81], [3.15, 4.31, 1.07], [8.3, 2.36, 8.47], [10.7, 2.1, 10.34], [4.57, 2.67, 5.15], [0.67, 8.1, 2.36], [3.64, 8.57, 10.33], [6.92, 10.99, 3.68], [3.37, 7.39, 2.5], [5.85, 5.0, 4.72], [5.7, 4.06, 7.44], [10.97, 2.95, 1.4], [8.62, 3.8, 0.64], [10.95, 8.99, 4.81], [2.45, 8.6, 5.25], [2.15, 0.13, 3.84], [7.17, 2.72, 3.33], [0.37, 4.9, 11.13], [2.24, 8.39, 7.82], [0.76, 8.9, 10.47], [10.55, 1.67, 7.52], [9.08, 11.02, 5.71], [2.02, 2.26, 5.74], [9.49, 1.13, 3.39], [10.04, 4.27, 9.23], [10.97, 11.1, 0.97], [8.71, 5.85, 3.53], [8.15, 5.21, 7.01], [9.84, 7.1, 11.14], [3.31, 4.71, 6.6], [7.78, 9.35, 7.07], [7.88, 9.36, 0.13], [6.88, 7.79, 9.03], [0.41, 3.39, 3.99], [9.22, 10.99, 9.12], [0.13, 5.66, 2.37], [2.31, 10.12, 1.52], [5.62, 7.98, 1.02], [7.46, 5.45, 10.04], [0.36, 4.19, 7.1], [4.7, 5.55, 9.15], [4.39, 11.12, 5.46], [4.11, 2.38, 8.5], [0.58, 6.3, 5.22], [4.31, 1.21, 3.19], [1.84, 6.6, 10.27], [10.44, 9.1, 7.29], [4.4, 9.62, 3.18], [1.7, 0.68, 10.47], [9.16, 2.86, 5.44], [2.31, 4.0, 9.14], [2.05, 1.91, 1.61], [6.9, 1.43, 6.48], [6.12, 2.88, 10.3], [6.17, 7.06, 6.6], [4.36, 0.47, 0.68], [6.06, 4.96, 1.16]]}}, "density": {"method": "The volume that VASP's r²SCAN+rVV10 gave after the learned potential's quench.", "known_error": "It was 4% from the measured density (root mean square) in 45 oxide glasses and dense films.", "g_per_cm3": 6.31}, "thermal_conductivity": {"method": "Calculated by the harmonic theory of Allen and Feldman, in r²SCAN+rVV10 without spin, by our plane-wave PAW DFT code. That relaxed the cell's atoms again at its volume, to 0.003 eV/Å, and found its force constants by perturbation theory, at 500 eV and Γ. They were interpolated to 4×4×4 wavevectors, with the long-ranged forces of the Born charges. A mode's diffusivity sums its couplings to the others by the heat flux, and we gave that sum's delta function a Gaussian's standard deviation of 1.1 meV, which is four spacings of the lower half of the modes. The modes have Bose–Einstein statistics, and the structure is frozen at every temperature. Anharmonicity, the long free paths of sound waves, any electrons' heat and a film's interfaces are left out.", "known_error": "It usually reads low, and it failed its check on films. For about 55 bulk oxide glasses at room temperature, it gave a median 0.8 of the measured value, and 0.65 to 1.1 for eight in ten. About a quarter of those were measured as diffusivities, which we multiplied by our own heat capacities. For 19 oxide and nitride films the median was 0.8 too, but that range was 0.5 to 1.6, and it predicted the changes between one laboratory's films no better than assuming none. In–Zn and In–Ga–Zn oxides read 0.45 to 0.75, and no oxide of Hf or Zr could be checked. Other temperatures are nearly unchecked, and the cold values can be much lower still, as Si₃N₄'s was at 100 K.", "at_300_k_w_per_m_k": 0.725, "along_x_y_and_z_at_300_k_w_per_m_k": [0.741, 0.705, 0.728], "by_temperature_w_per_m_k": {"100 K": 0.36, "150 K": 0.497, "200 K": 0.598, "250 K": 0.672, "300 K": 0.725, "400 K": 0.792, "500 K": 0.83, "600 K": 0.853}}, "dielectric_response": {"method": "Perturbation theory in r²SCAN+rVV10 by our DFT code, on a shifted 2×2×2 mesh, with the ions' part from the harmonic modes at Γ. One soft mode can dominate that part in a cell.", "known_error": "These weren't themselves checked against measurements. In 356 oxide cells both constants were a median 2% above those of a method in VASP, whose static constant erred by about 25% against measured oxides. That one was 1.6 to 1.8 times too high for five of nine films with much La or Zr, and only 0.4 to 0.6 of the four highest measured constants, those of Nb₂O₅, SrTa₂O₆, LaLuO₃ and a bismuth borate.", "electronic_dielectric_constant": 3.67, "static_dielectric_constant": 16.1, "mean_born_charges_e": {"Al": 2.76, "Hf": 4.68, "La": 4.13, "O": -2.27}}, "run_times": ["r²SCAN+rVV10 relaxation, perturbation theory with a field and Allen–Feldman sums in our DFT code (102 atoms): 716 s on 16 vCPUs (AMD EPYC)."]}